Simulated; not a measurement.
{"formula": "Mg30MnCrO32", "space_group": "P4/mmm", "property": "relaxed structure and formation energy", "method": {"name": "r²SCAN+U (U = 1.7 eV on Mn and 1 eV on Cr)", "program": "dft", "known_error": "On oxides and halides with a U in our tests, it missed measured formation enthalpies by 0.03 eV per atom and volumes by 1% on average. Its competing phases and elements may have used any of our builds. Put on one zero, their energies agreed within 0.13 meV per atom in nine of ten, but about one magnetic run in fifty ended in another state."}, "notes": ["A learned potential took the relaxation's first steps, and DFT finished it. No distortion of lower symmetry was looked for, except any that an order of spins or orbitals brings, so the crystal may be unstable against one.", "The hull is built from a list of measured and predicted phases of these elements, in the same method. Most of those were relaxed by a learned potential and then loosely by DFT, which in a few left the potential's cell as it was.", "The energies of the metals with a U, and of O₂, F₂ and Cl₂, each have a shift that is fitted to measured formation enthalpies.", "A label such as Mg1 counts that element's sites, in the structure's order.", "The formation energy is relative to hcp Mg, Mn's fitted energy, Cr's fitted energy and O₂'s fitted energy.", "Our list of phases has no other structure of this formula, so none was compared.", "The relaxed crystal is itself among the listed phases, one from the Materials Project.", "In our tests on oxides, the gap in r²SCAN with a U missed measured ones by 0.5 eV on average, and was about as often too wide as too narrow.", "r²SCAN+U can choose the wrong magnetic order, or give one to a crystal that really has none."], "caution": "Some of these results are doubtful; see the notes after them.", "structure": {"cell": {"a": 8.416, "c": 8.495}, "sites": [["Mg", "1a", 0, 0, 0], ["Mg", "1c", 0.5, 0.5, 0], ["Mg", "2e", 0, 0.5, 0.5], ["Mg", "2f", 0, 0.5, 0], ["Mg", "4j", 0.25, 0.25, 0], ["Mg", "4k", 0.2505, 0.2505, 0.5], ["Mg", "8s", 0.2512, 0, 0.2488], ["Mg", "8t", 0.2509, 0.5, 0.2478], ["Mn", "1b", 0, 0, 0.5], ["Cr", "1d", 0.5, 0.5, 0.5], ["O", "2g", 0, 0, 0.2436], ["O", "2h", 0.5, 0.5, 0.2343], ["O", "4i", 0, 0.5, 0.25], ["O", "4l", 0.2504, 0, 0], ["O", "4m", 0.2567, 0, 0.5], ["O", "4n", 0.2473, 0.5, 0], ["O", "4o", 0.2507, 0.5, 0.5], ["O", "8r", 0.2499, 0.2499, 0.2506]], "relaxed_in": "r²SCAN+U (U = 1.7 eV on Mn and 1 eV on Cr)", "before_relaxation": {"source": "a calculated one from the Materials Project", "space_group": "P4/mmm", "cell": {"a": 8.518, "c": 8.602}, "sites": [["Mg", "1a", 0, 0, 0], ["Mg", "1c", 0.5, 0.5, 0], ["Mg", "2e", 0, 0.5, 0.5], ["Mg", "2f", 0, 0.5, 0], ["Mg", "4j", 0.25, 0.25, 0], ["Mg", "4k", 0.2503, 0.2503, 0.5], ["Mg", "8s", 0.2512, 0, 0.2488], ["Mg", "8t", 0.2506, 0.5, 0.2478], ["Mn", "1b", 0, 0, 0.5], ["Cr", "1d", 0.5, 0.5, 0.5], ["O", "2g", 0, 0, 0.2437], ["O", "2h", 0.5, 0.5, 0.2347], ["O", "4i", 0, 0.5, 0.2502], ["O", "4l", 0.2504, 0, 0], ["O", "4m", 0.2567, 0, 0.5], ["O", "4n", 0.2472, 0.5, 0], ["O", "4o", 0.2496, 0.5, 0.5], ["O", "8r", 0.25, 0.25, 0.2507]]}}, "values": {"formation_energy_eV_per_atom": -2.96, "energy_above_hull_meV_per_atom": 24, "band_gap_eV": 1.58, "density_g_per_cm3": 3.72, "volume_Å3_per_atom": 9.4, "magnetic_order": "ferromagnetic", "kind_of_order_is_decided_in_this_method": false, "net_moment_μB_per_formula_unit": 9.0, "dimensions_of_bonding": 3, "is_polar": false, "nearest_neighbours_Å": {"Mg–O": 1.99, "Cr–O": 2.1, "Mn–O": 2.16}, "neighbours": {"Mg1, Mg2, Mg3 and Mg4": "6 O at 1.99 to 2.13 Å [MgO₆ octahedron]", "Mg5, Mg6, Mg7 and Mg8": "6 O at 2.09 to 2.14 Å [MgO₆ octahedron]", "Mn": "6 O (4 at 2.16 and 2 at 2.18 Å) [MnO₆ octahedron]", "Cr": "6 O (4 at 2.10 and 2 at 2.26 Å) [CrO₆ octahedron]", "O1 and O5": "5 Mg at 2.05 to 2.13 Å and 1 Mn at 2.16 to 2.18 Å", "O2": "5 Mg (1 at 1.99 and 4 at 2.10 Å) and 1 Cr at 2.26 Å", "O3, O4, O6 and O8": "6 Mg at 2.08 to 2.13 Å", "O7": "1 Cr at 2.10 Å and 5 Mg (2 at 2.10, 1 at 2.11 and 2 at 2.14 Å)"}, "shortest_distances_of_other_pairs_Å": {"Mg–Mg": 2.96, "Mg–Cr": 2.97, "Mg–Mn": 2.98}, "lowest_mixture_of_other_formulas": [{"formula": "MgO", "space_group": "Fm-3m", "share_of_atoms": 0.938, "formation_energy_eV_per_atom": -3.047, "structure_is_from": "the Materials Project"}, {"formula": "MnCr2O4", "space_group": "Fd-3m", "share_of_atoms": 0.055, "formation_energy_eV_per_atom": -2.337, "structure_is_from": "the Materials Project"}, {"formula": "Mn", "share_of_atoms": 0.008}], "energy_above_that_mixture_meV_per_atom": 24}, "notes_on_the_results": {"notes": ["Another state ties with parallel spins, which are shown by convention.", "The lowest orders that were compared lie within 1 meV per magnetic atom of each other, so in this method the crystal would order only below about 10 K, if at all, unless other pairs of spins couple more strongly.", "Through its 6 O, each Mg shares edges with 10 to 12 Mg, 0 to 1 Mn and 0 to 1 Cr, and corners with 2 to 6 Mg (Mg–O–Mg 174 to 180°), 0 to 2 Mn and 0 to 2 Cr. Through its 6 O, Mn shares edges with 12 Mg, and corners with 6 Mg. Through its 6 O, Cr shares edges with 12 Mg, and corners with 6 Mg.", "The lowest calculated mixture of competing phases rests on the fitted energy of Mn, with which that metal's compounds are usually off by 0.1 eV for each of its atoms, and seldom by over 0.3. Alloys and other metal-rich compounds of Mn are left out in r²SCAN+U, and one of them might lower the mixture.", "The magnetic order is undecided, since the lowest states are too close to rank with confidence.", "Occupations of the d shells' natural orbitals, out of 1 for each spin, with U = 1 eV on Cr and 1.7 eV on Mn: Mn, majority 1.00 × 4, 0.99 and minority 0.11, 0.10, 0.04 × 3; Cr, majority 1.00 × 3, 0.98, 0.23 and minority 0.16, 0.12, 0.07, 0.06 × 2.", "The electrons with a U may settle in several states, and this is the lowest that a search found in this cell.", "Whether the band gap is direct is left open, since the calculated cell is nearly 32 copies of a smaller one, whose bands it folds together."]}, "run_times": {"relaxation_and_ground_state": ["The learned potential PET-OMat, first guess at the structure, which DFT may not use (64 atoms): 11 s on 4 vCPUs (Intel Xeon).", "r²SCAN+U single point, 9 runs (spin-polarised): from 27 s (64 atoms, 3×3×3 k-mesh, light settings) to 2.1 min (128 atoms, 8 k-points, light settings) on 4 vCPUs, summing to 10 min.", "r²SCAN+U single point, 3 runs (spin-polarised): from 29 s (128 atoms, 8 k-points, light settings) to 82 s (128 atoms, 75 k-points) on 16 vCPUs (Intel Xeon), summing to 3.1 min.", "r²SCAN+U single point, 2 runs (spin-polarised): 4 s (128 atoms, 8 k-points, light settings) and 4 s (64 atoms, 150 k-points) on one H100 GPU.", "r²SCAN+U search for the lowest filling of the orbitals (64 atoms, 4 k-points, spin-polarised, light settings): 14 s on one H100 GPU.", "r²SCAN+U search for the lowest filling of the orbitals (64 atoms, 4 k-points, spin-polarised, light settings): 29 s on 4 vCPUs (AMD EPYC 9R45).", "r²SCAN+U relaxation (64 atoms, 3×3×3 k-mesh, spin-polarised, 6 steps): 33 s on 16 vCPUs (AMD EPYC).", "r²SCAN+U single point with band energies, 3 runs (64 atoms, 150 k-points, spin-polarised): from 77 s (bands at 36 k-points) to 3.4 min (bands at 67 k-points) on 16 vCPUs (AMD EPYC), summing to 6.3 min.", "Together these used 3.4 vCPU-hours and 22 s of an H100."]}}